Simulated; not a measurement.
{"material": "amorphous SiO₂/largely crystalline HfO₂ with an oxide layer of 50% Ce and 50% Sr", "family": "dipole layers between amorphous silica and largely crystalline hafnia", "design": {"dopant": "Sr", "codopant": "Ce", "share": 50}, "added_cations_1e14_per_cm2": {"Ce": 3.63, "Sr": 3.63}, "method": "Learned potentials made this structure. NEP89 quenched the two films, and PET-MAD relaxed them, and then, with every mass set to 25 u, melted the middle of the stack at 5000 K, held it at 3200 K for 4.5 ps, cooled it to 1400 K in 9 ps and then to 100 K, and relaxed it. r²SCAN at 500 eV (PAW, Γ point, dipole correction) then relaxed it for up to 12 steps, towards 0.12 eV/Å. Atoms tagged 0 stayed where the potentials put them, and those tagged 2 moved as one body. The undoped stacks' and crystalline oxides' values were calculated beforehand in the DFT code, with the same PAW files. A threshold shift is the vacuum step of a blank, which is the same stack with a layer of HfO₂, less this stack's.", "check_against_measurements": "This method missed its check: for six elements, differences between mean shifts were 0.32 V off, where 0.25 was allowed and predicting no change gives 0.44. That supports a large change's direction, and not its size. The other quantities are unchecked. No measured shift was compared for Ce. Measured with Sr alone, in other stacks: the most negative of five caps of unknown dose (Kirsch et al., Applied Physics Letters, 2008), whose shifts were 0.25 to 0.6 V in size (Sivasubramani et al., VLSI Symposium 2007).", "limits": "There is no silicon channel, gate metal or fixed charge, and the layer was put at the interface by hand. The potentials have no explicit long-range electrostatics. PET-MAD's energies favour large dipoles more than r²SCAN's do, so it probably exaggerates differences between layers. The slab's free faces can set its gap. The melt's height is fixed by an assumed volume for each oxide, which the added thickness mostly repeats.", "note": "This is one small glass. Its step scatters from glass to glass by 0.6 to 1.2 V, depending on the layer, so only the mean of many is a prediction. A state's shares are as the DFT code divides it among the atoms, and another division would give other shares.", "zero_of_the_shifts": "The blank only adds HfO₂ to HfO₂, which should shift nothing, yet its vacuum step lies 0.26 ± 0.05 V from that of the stack with no layer, for an unknown cause. So the zero of these shifts is unsure by about that much, and those from the blank were mostly more negative than the measured ones.", "threshold_shift_of_all_cells_V": {"mean": -0.709, "standard_error": 0.071, "cells": 123, "mean_from_the_stack_with_no_layer": -0.44}, "r2SCAN": {"vacuum_step_hafnia_less_silica_eV": -0.438, "slab_gap_eV": 1.666, "highest_filled_state_shares": {"O": 0.95, "Si": 0.0, "Hf": 0.05, "Ce": 0.0, "Sr": 0.0}, "lowest_empty_state_shares": {"O": 0.04, "Si": 0.0, "Hf": 0.0, "Ce": 0.96, "Sr": 0.0}, "threshold_shift_V": -0.358, "largest_force_left_eV_per_angstrom": 0.092, "dopants": {"Ce": {"effective_coordination_number": 5.19, "oxygen_bond_angstrom": 2.242, "share_of_its_oxygens_on_Si": 0.15, "share_of_its_oxygens_on_Hf": 0.7}, "Sr": {"effective_coordination_number": 5.7, "oxygen_bond_angstrom": 2.55, "share_of_its_oxygens_on_Si": 0.28, "share_of_its_oxygens_on_Hf": 0.61}}, "Si_O_Si_bridges": 45, "oxygens_on_one_Si": 6, "O_O_bonds": 0}, "structure_from_the_learned_potentials": {"cell_angstrom": [10.5, 10.5, 29.0], "elements": "O Si O O Si O O O Si O O O Si Si O O Si O O Si Si Si O O O O O O O Si Si O O Si O Si Si O Si O O O O O O O Si O O Si O Si O Si O Si O O O Si O O O Si O O Si Si O O O O O O Hf O O Hf O Hf O Hf O O Hf O O O O O O Hf O O Hf Hf O O Hf O Hf O O O O O O Hf Hf Hf O Hf O Hf Hf O Hf O O O O Hf O O O Hf Hf O O Hf O O O Hf O O Hf O O O Hf O O O O Ce Sr Ce O O O O Sr O O Ce O O Ce Sr O O O Sr", "tags": "11101001111001111000000001101101110011010000100011111010011010010000101122212222121121212211212111112211211111222112112211221221122212111222122111111111111111111111", "positions_angstrom": [[0.274, 8.164, 12.594], [0.579, 8.616, 11.04], [5.984, 6.171, 9.116], [5.727, 4.44, 7.299], [4.402, 8.452, 11.637], [9.86, 3.636, 5.899], [4.069, 10.345, 7.638], [7.535, 8.166, 10.49], [0.695, 1.677, 12.008], [6.8, 3.766, 9.6], [9.888, 6.745, 14.828], [3.89, 1.062, 5.295], [5.192, 7.603, 6.083], [7.195, 1.149, 12.658], [2.248, 5.111, 12.482], [3.172, 5.829, 9.156], [1.569, 6.099, 9.292], [2.062, 2.992, 5.648], [9.553, 6.292, 6.057], [6.739, 4.906, 8.456], [4.602, 10.347, 6.092], [10.162, 10.208, 6.525], [0.714, 2.523, 7.835], [4.682, 3.587, 5.211], [3.867, 2.398, 7.554], [0.418, 3.248, 12.311], [1.716, 9.742, 11.012], [0.279, 1.008, 5.728], [8.675, 2.022, 8.937], [8.561, 8.697, 9.358], [3.622, 2.554, 5.934], [1.198, 7.401, 10.183], [8.151, 1.874, 13.7], [7.35, 8.532, 12.065], [6.201, 0.14, 6.26], [4.479, 6.776, 8.927], [9.758, 7.014, 13.259], [0.33, 1.53, 10.385], [4.22, 1.172, 8.58], [3.102, 1.11, 9.681], [7.399, 4.626, 5.323], [4.439, 8.884, 5.385], [8.222, 4.952, 7.77], [5.248, 6.187, 5.288], [5.79, 1.41, 9.07], [1.017, 6.368, 7.764], [5.783, 4.693, 5.706], [9.318, 7.638, 8.393], [2.388, 1.552, 11.99], [0.816, 4.743, 11.812], [5.659, 1.224, 13.199], [2.882, 0.324, 11.05], [0.927, 4.87, 10.17], [8.778, 4.847, 6.223], [4.222, 10.077, 11.508], [7.301, 9.563, 6.763], [8.658, 9.953, 5.984], [10.115, 5.673, 12.399], [3.244, 7.911, 12.612], [10.303, 7.266, 7.148], [7.289, 1.772, 11.167], [10.142, 0.188, 8.079], [4.367, 7.405, 7.454], [7.176, 2.177, 9.624], [7.586, 9.566, 8.365], [0.325, 8.695, 6.495], [10.347, 1.604, 8.846], [0.586, 2.57, 6.22], [0.28, 0.632, 13.129], [6.732, 8.081, 6.36], [9.766, 9.244, 10.33], [4.369, 7.88, 10.122], [8.852, 9.424, 21.775], [5.353, 6.701, 21.974], [1.854, 8.175, 23.36], [3.535, 8.26, 19.457], [3.595, 1.779, 23.783], [0.1, 0.338, 22.253], [5.346, 4.171, 21.777], [0.1, 5.587, 22.26], [7.078, 5.162, 19.983], [5.355, 8.174, 23.364], [3.609, 5.526, 20.175], [6.823, 9.667, 15.297], [7.101, 0.337, 22.261], [7.139, 7.886, 19.753], [7.099, 1.776, 23.789], [0.453, 3.318, 19.022], [0.103, 9.47, 23.727], [1.851, 6.7, 21.972], [7.684, 10.059, 12.476], [9.07, 4.232, 19.566], [1.85, 1.451, 21.968], [6.795, 6.304, 16.052], [8.847, 2.923, 23.364], [1.993, 9.433, 19.666], [3.721, 0.2, 20.206], [8.25, 7.52, 12.947], [7.095, 1.184, 18.47], [5.467, 5.021, 17.847], [1.847, 2.923, 23.361], [7.106, 9.47, 23.737], [8.632, 4.996, 17.807], [4.754, 6.682, 14.664], [3.603, 7.031, 23.783], [1.526, 5.601, 17.628], [5.656, 2.386, 19.315], [5.124, 4.277, 19.654], [3.871, 1.474, 18.596], [5.159, 4.993, 15.828], [0.1, 1.776, 23.785], [3.601, 5.588, 22.258], [8.852, 6.701, 21.973], [5.716, 8.158, 15.763], [1.801, 4.826, 19.437], [8.85, 1.454, 21.971], [7.182, 6.456, 18.133], [0.458, 8.331, 18.949], [3.605, 9.473, 23.735], [0.104, 7.028, 23.788], [8.715, 10.372, 18.043], [8.901, 9.006, 19.508], [5.358, 9.421, 21.778], [5.351, 1.45, 21.975], [10.227, 2.127, 16.341], [8.854, 8.174, 23.361], [7.1, 5.586, 22.262], [0.035, 5.558, 20.176], [5.339, 0.048, 18.062], [3.6, 0.337, 22.258], [7.091, 4.219, 23.738], [1.857, 9.422, 21.774], [4.202, 2.255, 16.769], [5.347, 2.925, 23.363], [7.108, 10.416, 20.106], [0.044, 0.053, 20.129], [5.383, 9.041, 19.54], [8.842, 4.173, 21.78], [7.105, 7.027, 23.789], [1.848, 4.172, 21.778], [2.913, 6.418, 13.952], [0.093, 4.219, 23.734], [3.596, 4.222, 23.735], [3.208, 3.32, 19.051], [2.096, 0.47, 18.223], [2.096, 9.86, 14.624], [9.06, 0.127, 15.057], [0.302, 7.299, 16.861], [2.961, 1.26, 14.676], [5.941, 3.636, 14.77], [7.141, 1.699, 16.537], [0.597, 9.568, 16.029], [8.337, 3.633, 15.433], [5.806, 8.192, 12.389], [8.785, 7.7, 17.825], [10.448, 1.316, 18.233], [8.543, 2.367, 19.158], [5.671, 7.938, 17.73], [5.367, 0.963, 15.453], [1.988, 3.13, 16.204], [4.147, 9.428, 15.461], [1.954, 7.499, 15.206], [3.298, 4.642, 14.967], [4.055, 3.058, 13.08]]}, "structure_after_r2SCAN": {"cell_angstrom": [10.5, 10.5, 29.0], "elements": "O Si O O Si O O O Si O O O Si Si O O Si O O Si Si Si O O O O O O O Si Si O O Si O Si Si O Si O O O O O O O Si O O Si O Si O Si O Si O O O Si O O O Si O O Si Si O O O O O O Hf O O Hf O Hf O Hf O O Hf O O O O O O Hf O O Hf Hf O O Hf O Hf O O O O O O Hf Hf Hf O Hf O Hf Hf O Hf O O O O Hf O O O Hf Hf O O Hf O O O Hf O O Hf O O O Hf O O O O Ce Sr Ce O O O O Sr O O Ce O O Ce Sr O O O Sr", "tags": "11101001111001111000000001101101110011010000100011111010011010010000101122212222121121212211212111112211211111222112112211221221122212111222122111111111111111111111", "positions_angstrom": [[0.334, 8.042, 12.487], [0.615, 8.627, 10.98], [5.977, 6.159, 9.125], [5.727, 4.44, 7.299], [4.38, 8.405, 11.57], [9.86, 3.636, 5.899], [4.069, 10.345, 7.638], [7.554, 8.181, 10.517], [0.614, 1.725, 11.985], [6.803, 3.761, 9.577], [10.121, 6.537, 14.601], [3.89, 1.062, 5.295], [5.192, 7.603, 6.083], [6.93, 1.277, 12.511], [1.84, 5.313, 12.56], [3.187, 5.816, 9.19], [1.578, 6.115, 9.276], [2.062, 2.992, 5.648], [9.553, 6.292, 6.057], [6.739, 4.906, 8.456], [4.602, 10.347, 6.092], [10.162, 10.208, 6.525], [0.714, 2.523, 7.835], [4.682, 3.587, 5.211], [3.867, 2.398, 7.554], [0.262, 3.295, 12.214], [1.688, 9.802, 11.032], [0.279, 1.008, 5.728], [8.689, 2.052, 8.84], [8.564, 8.698, 9.364], [3.622, 2.554, 5.934], [1.258, 7.476, 10.072], [7.727, 1.989, 13.702], [7.277, 8.597, 12.068], [6.201, 0.14, 6.26], [4.479, 6.776, 8.927], [9.712, 6.998, 13.122], [0.305, 1.526, 10.371], [4.22, 1.172, 8.58], [3.18, 1.122, 9.756], [7.399, 4.626, 5.323], [4.439, 8.884, 5.385], [8.222, 4.952, 7.77], [5.248, 6.187, 5.288], [5.807, 1.413, 9.025], [1.017, 6.368, 7.764], [5.783, 4.693, 5.706], [9.318, 7.638, 8.393], [2.301, 1.577, 12.021], [0.557, 4.82, 11.732], [5.366, 1.582, 12.855], [2.885, 0.348, 11.127], [0.863, 4.908, 10.114], [8.778, 4.847, 6.223], [4.175, 10.03, 11.605], [7.301, 9.563, 6.763], [8.658, 9.953, 5.984], [9.726, 5.7, 12.109], [3.174, 7.705, 12.324], [10.303, 7.266, 7.148], [7.422, 1.78, 11.067], [10.142, 0.188, 8.079], [4.367, 7.405, 7.454], [7.201, 2.182, 9.545], [7.586, 9.566, 8.365], [0.325, 8.695, 6.495], [10.347, 1.604, 8.846], [0.586, 2.57, 6.22], [0.12, 0.738, 13.127], [6.732, 8.081, 6.36], [9.774, 9.254, 10.32], [4.422, 7.974, 10.013], [8.76, 9.844, 21.533], [5.26, 7.121, 21.732], [1.761, 8.595, 23.118], [3.423, 8.697, 19.267], [3.502, 2.2, 23.541], [0.007, 0.759, 22.011], [5.253, 4.592, 21.535], [0.007, 6.008, 22.018], [6.983, 5.589, 19.718], [5.262, 8.594, 23.122], [3.527, 5.935, 19.937], [6.583, 10.106, 15.148], [7.008, 0.757, 22.019], [7.048, 8.308, 19.527], [7.006, 2.197, 23.547], [0.358, 3.771, 18.653], [0.01, 9.89, 23.485], [1.758, 7.121, 21.73], [7.371, 10.166, 12.423], [8.968, 4.662, 19.298], [1.757, 1.871, 21.726], [6.604, 6.862, 15.802], [8.754, 3.344, 23.122], [1.893, 9.865, 19.435], [3.59, 0.649, 19.956], [8.284, 7.769, 13.044], [7.007, 1.622, 18.305], [5.38, 5.435, 17.589], [1.755, 3.343, 23.119], [7.013, 9.891, 23.495], [8.516, 5.426, 17.532], [4.328, 7.237, 14.7], [3.51, 7.451, 23.541], [1.492, 6.08, 17.473], [5.543, 2.806, 19.109], [5.039, 4.698, 19.407], [3.796, 1.886, 18.325], [5.041, 5.49, 15.598], [0.007, 2.196, 23.543], [3.508, 6.008, 22.016], [8.759, 7.121, 21.731], [5.383, 8.684, 15.671], [1.715, 5.22, 19.267], [8.757, 1.874, 21.729], [7.063, 6.899, 17.882], [0.328, 8.706, 18.842], [3.512, 9.893, 23.493], [0.011, 7.448, 23.546], [8.574, 10.786, 17.838], [8.787, 9.426, 19.306], [5.265, 9.842, 21.536], [5.258, 1.87, 21.733], [10.186, 2.436, 16.041], [8.761, 8.595, 23.119], [7.007, 6.006, 22.02], [-0.067, 5.957, 19.935], [5.278, 0.472, 17.859], [3.507, 0.757, 22.016], [6.998, 4.639, 23.496], [1.764, 9.842, 21.532], [4.168, 2.71, 16.535], [5.254, 3.345, 23.121], [7.015, 10.834, 19.903], [-0.026, 0.506, 19.875], [5.277, 9.479, 19.35], [8.749, 4.594, 21.538], [7.012, 7.447, 23.547], [1.755, 4.592, 21.536], [2.491, 6.81, 13.937], [-0.0, 4.639, 23.492], [3.503, 4.642, 23.493], [3.098, 3.731, 18.785], [2.032, 0.852, 17.876], [1.862, 10.587, 14.911], [8.826, 0.353, 15.005], [0.201, 7.726, 16.752], [2.595, 1.951, 14.634], [5.795, 4.102, 14.518], [7.108, 2.195, 16.39], [0.257, 9.937, 16.203], [8.278, 3.989, 15.158], [5.766, 8.089, 12.348], [8.669, 8.136, 17.583], [10.338, 1.695, 17.974], [8.476, 2.783, 18.976], [5.485, 8.339, 17.602], [5.401, 1.552, 15.193], [1.824, 3.734, 16.225], [3.952, 10.105, 15.371], [1.755, 8.174, 15.142], [3.136, 5.092, 14.857], [3.702, 3.481, 12.973]]}, "run_times": ["melt and quench of 2 cells with the learned potential PET-MAD, 64 runs (164 atoms): 2,319 to 6,924 s each on 4 vCPUs (AMD EPYC, Intel Xeon).", "r²SCAN relaxation, 128 runs (164 atoms): 512 to 8,379 s each on 16 vCPUs (AMD EPYC, Intel Xeon).", "HSE06 single point, 4 runs (164 atoms): 915 to 1,430 s each on 16 vCPUs (Intel Xeon)."]}